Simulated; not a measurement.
{"formula": "NaCaInBr6", "space_group": "P-31c", "property": "Bader charges", "method": {"name": "r²SCAN+rVV10, with Bader's analysis of the density", "program": "our DFT code", "known_error": "In our tests on over 100 crystals, our DFT code's and VASP's mean charges of an element differed by 0.01 e in the median, and by about 0.3 e at most, in perchlorates, where our DFT code's match a calculation with all the electrons."}, "notes": ["A Bader charge is not an oxidation state: in a salt it's usually smaller, and in an alloy it also counts how the atoms share the space.", "Our own script averages the atoms' charges, and gives any maximum of the density on a bond between two like atoms of a non-metal or metalloid to those atoms.", "The remaining notes are on the crystal's structure and ground state.", "The gap of a halide in r²SCAN+rVV10 is typically 25 to 35% too narrow, by our tests."], "values": {"mean_charges_e": {"Na": 0.88, "Ca": 1.56, "In": 1.55, "Br": -0.67}, "mean_basin_volumes_Å3": {"Na": 9.9, "Ca": 13.6, "In": 15.1, "Br": 39.4}}, "structure": {"cell": {"a": 7.073, "c": 12.761}, "sites": [["Na", "2b", 0, 0, 0], ["Ca", "2c", "1/3", "2/3", 0.25], ["In", "2d", "2/3", "1/3", 0.25], ["Br", "12i", 0.0202, 0.3607, 0.6272]], "relaxed_in": "r²SCAN+rVV10", "starting_structure": "a calculated one from the Alexandria database"}, "ground_state": {"method": "r²SCAN+rVV10", "program": "our DFT code", "energy_above_hull_meV_per_atom": 14, "magnetic_order": "none"}, "run_times": {"this_property": ["Our DFT code, r²SCAN+rVV10 single point with Bader charges (18 atoms, 75 k-points): 35 s on 4 vCPUs (Intel Xeon)."]}}